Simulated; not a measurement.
{"formula": "Li2Ba2CeS5", "space_group": "C2/m", "property": "spin–orbit splittings at the band edges", "method": {"name": "r²SCAN with spin–orbit coupling", "program": "dft", "known_error": "In our tests on 11 semiconductors with no atom heavier than tellurium, r²SCAN's split-off energies were typically 5% under the measured ones (in Carrier and Wei, arXiv:cond-mat/0403409), while its gaps are usually too narrow, and its spin splittings have had only one test against measurement (Sakano et al., arXiv:1205.3005)."}, "notes": ["The bands, and so the gap, were made self-consistent with spin–orbit coupling, with no atom moved.", "The crystal has an inversion, which with time reversal keeps every level twofold, so no band's spins are split.", "Coordinates of k are in the reciprocal axes of the conventional cell.", "The remaining notes are on the crystal's structure and ground state.", "r²SCAN leaves the 4f electron of trivalent Ce at the Fermi level, which can make an insulator a metal. A partly filled 4f shell has several states in r²SCAN, and a calculation can end in one that is up to 0.1 eV per atom above the lowest.", "The gap in r²SCAN is typically 20 to 30% too narrow, by our tests."], "caution": "Some of these results are doubtful; see the notes after them.", "structure": {"cell": {"a": 13.707, "b": 4.205, "c": 9.71, "beta": 118.17}, "sites": [["Li", "4i", 0.4293, 0, 0.6763], ["Ba", "4i", 0.172, 0, 0.7133], ["Ce", "2a", 0, 0, 0], ["S", "2d", 0, 0.5, 0.5], ["S", "4i", 0.1542, 0, 0.2997], ["S", "4i", 0.3943, 0, 0.065]], "relaxed_in": "r²SCAN", "starting_structure": "a guess, made by putting other elements into another crystal's structure, and relaxing or resizing it with learned potentials"}, "values": {"r²SCAN_gap_without_the_coupling_eV": 1.19, "r²SCAN_gap_with_the_coupling_eV": 1.04, "valence_top_at": "Γ", "conduction_bottom_at": "zone-boundary point k = (0.5, 0.5, 0)", "valence_spin_splitting_meV": 0, "valence_spin_splitting_coefficient_α_eV_Å": 0, "conduction_spin_splitting_meV": 0, "conduction_spin_splitting_coefficient_α_eV_Å": 0}, "ground_state": {"method": "r²SCAN", "program": "dft", "energy_above_hull_meV_per_atom": 0, "magnetic_order": "none"}, "notes_on_the_results": {"notes": ["Without the coupling, the valence edge at Γ has three levels within 141 meV. With it, the second pair of levels there lies 44 meV lower than the first, and the third 165 meV lower. The closest fit to one threefold level has a split-off energy of 75 meV. That doesn't count as a value, since without the coupling another level lies only 255 meV beyond them, and may be among those pairs.", "Without the coupling, the conduction edge isn't a threefold level that lies clear of the other bands, so it gets no split-off energy.", "The remaining notes are on the crystal's structure and ground state.", "Its Ce comes out tetravalent, with no moment, which is doubtful in a compound without N, O, F or Cl: in our tests Ce was trivalent in all 30 such compounds that had a gap and a measured structure, though most of their formulas ask for that. So the real crystal, if it exists, may have moments on Ce, and then a narrower gap or none, whatever the method's usual error."]}, "run_times": {"this_property": ["r²SCAN+SOC single point with band energies (10 atoms, 48 k-points, with a search for the band edges over many further k-points): 13 s on 16 vCPUs (Intel Xeon)."]}}